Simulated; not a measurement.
{"formula": "U2Co2Al", "space_group": "P4/mbm", "property": "magnetic ordering temperature, exchange couplings and magnons", "method": {"name": "r²SCAN linear response, with a classical Monte Carlo", "program": "The DFT code and UppASD 6.0.2"}, "notes": ["The spins are turned slightly, with all the electrons free to relax, and the energy is mapped on E = −Σ J e·e over pairs of unit vectors, so a positive J favours parallel spins.", "The response is on a k-mesh of 500 points, with 112 empty bands and a smearing of 0.1 eV.", "The Curie–Weiss temperature is much rougher than an ordering temperature, and can have the wrong sign where couplings compete.", "The remaining notes are on the crystal's structure and ground state.", "r²SCAN puts the magnetic metals Cr, Fe and Co too low in energy beside many of their compounds, so one that has been made can seem unstable, most of all where that element is among its competing phases.", "A partly filled 5f shell has several states in r²SCAN, and a calculation can end in one that is up to 0.1 eV per atom above the lowest, with another gap and another ranking of the magnetic orders. In our tests, r²SCAN's volumes for metals with moments on uranium ran from 4% too small to 7% too large.", "DFT can miss strong correlation in the 5f bands of uranium, so the real states at the Fermi level may be quite different.", "r²SCAN can give a metal moments that are too large, or that the real one lacks, and can choose the wrong order."], "caution": "Some of these results are doubtful; see the notes after them.", "structure": {"cell": {"a": 6.923, "c": 3.584}, "sites": [["U", "4g", 0.1665, 0.6665, 0], ["Co", "4h", 0.3572, 0.8572, 0.5], ["Al", "2b", 0, 0, 0.5]], "relaxed_in": "r²SCAN", "starting_structure": "a calculated one from the Materials Project"}, "values": {"curie_temperature_K": null}, "ground_state": {"method": "r²SCAN", "program": "dft", "energy_above_hull_meV_per_atom": 118, "magnetic_order": "ferrimagnetic"}, "notes_on_the_results": {"notes": ["Because of the f moments of U, none of the figures below is given as a value.", "In this calculation it is a metal. Its spins are U 2.06 and Co 0.51 μB, with what they induce around them. Spin–orbit coupling is left out, and the functional describes the f moments of U badly, so what follows may be far from the truth.", "The chief couplings in meV, each with the first atom's number of such neighbours and how their spins lie: U–Co −36.9 (2 at 2.59 Å, opposed), −19.8 (4 at 2.80 Å, opposed); Co–Co +0.07 (1 at 2.80 Å, parallel), −3.0 (2 at 3.58 Å, parallel); U–U +10.2 (1 at 3.26 Å, parallel), −4.8 (2 at 3.58 Å, parallel), −5.1 (4 at 3.65 Å, parallel), +32.4 (2 at 4.85 Å, parallel), +3.9 (8 at 5.11 Å, parallel). They are chosen by strength, number and nearness, and the strongest left out is U–U −6.4 (2 at 5.16 Å, parallel).", "All of one atom's couplings add up to: U +219, Co +120 meV. In such a sum each counts as positive where it favours this order. The model fades them out between 7 and 14 Å, and each sum is of the faded ones, though the chief couplings are given whole. In the model, parallel spins lie 147 meV per spin above this order, with the structure held.", "In the model this order is stable against every small turn, so no spiral, canting or other order lies lower.", "In a classical Monte Carlo (UppASD) it orders at 488 K, against 687 K in mean field. Pairs with the small moments of Co carry 67% of the couplings. Such moments change their size as they turn, which the model leaves out, so the temperatures are rough. The Curie–Weiss temperature is −5.8 K. In a ferrimagnet the Curie–Weiss temperature describes only the susceptibility far above the transition, and says little about the transition itself.", "Magnons, by UppASD's linear spin-wave theory without anisotropy: their band is 474 meV wide, and the stiffness D of ħω = Dq² is 624 meV Å², the geometric mean of three principal values that run from 570 to 760. That is an exchange stiffness A of 9.0 pJ/m. The higher magnons would be broadened by the electrons' spin flips.", "The remaining notes are on the crystal's structure and ground state.", "The ground state's moments on uranium are the spins alone, without the orbital moments that spin–orbit coupling brings. The real moments on uranium, and their order, may be quite different, and in many such metals they vanish.", "Spin–orbit coupling takes the ground state's density of states at the Fermi level from 0.82 to 1.12 per eV per atom. So large a change may come from a sharp peak, and is then unreliable."]}, "run_times": {"this_property": ["r²SCAN single point (10 atoms, 80 k-points, spin-polarised, light settings): 28 s on 4 vCPUs (AMD EPYC).", "r²SCAN single point with exchange couplings (10 atoms, 500 k-points, spin-polarised): 37 min on 16 vCPUs (AMD EPYC).", "UppASD, classical Heisenberg Monte Carlo temperature scan with the model's ground state and spin waves (8 spins and 2,132 couplings per cell, supercells of some thousands of spins): 40 s on 16 vCPUs (Intel Xeon).", "Together these used 10 vCPU-hours."]}}